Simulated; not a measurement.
{"formula": "KNaSeO4", "space_group": "I-4", "property": "band gap", "method": {"name": "HSE06, without phonons or spin–orbit coupling, but for the values that name the coupling", "program": "dft", "known_error": "In our tests on crystals other than halides to which it gave 4 to 6 eV, HSE06 missed 14 measured band gaps by 0.4 eV on average, nearly always too narrow, and 28 edges of absorption by as much, either way."}, "notes": ["Coordinates of k are in the reciprocal axes of the conventional cell."], "structure": {"cell": {"a": 5.917, "c": 8.155}, "sites": [["K", "2a", 0, 0, 0], ["Na", "2b", 0, 0, 0.5], ["Se", "2c", 0, 0.5, 0.25], ["O", "8g", 0.1288, 0.3098, 0.3641]], "relaxed_in": "r²SCAN", "starting_structure": "a calculated one from the Alexandria database"}, "values": {"band_gap_eV": 5.87, "gap_type": "indirect", "valence_top_at": "zone-boundary point k = (0.5, 0, 0.5)", "conduction_bottom_at": "Γ", "least_direct_gap_eV": 5.9, "least_direct_gap_at": "Γ", "band_gap_with_spin_orbit_eV": 5.87}, "ground_state": {"method": "r²SCAN", "program": "dft", "energy_above_hull_meV_per_atom": 58, "band_gap_eV": 4.69, "magnetic_order": "none"}, "notes_on_the_results": {"notes": ["Spin–orbit coupling doesn't change the gap in r²SCAN on this structure, and so is taken not to change HSE06's."]}, "run_times": {"this_property": ["HSE06 single point (7 atoms, 4×4×4 k-mesh): 9 s on 16 vCPUs (Intel Xeon).", "r²SCAN+SOC single point with band energies (7 atoms, 4×4×4 k-mesh, with a search for the band edges over many further k-points): 17 s on 16 vCPUs (Intel Xeon).", "Together these used 6.9 vCPU-minutes.", "Of these, the runs added for a study of the band edges with spin–orbit coupling (methods run: r²SCAN+SOC) used 4.5 vCPU-minutes.", "A calculation may also rest on runs that weren't added for it."]}}